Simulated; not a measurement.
{"formula": "Zr2BiAs", "space_group": "R3m", "property": "orbital make-up of the electronic states", "method": {"name": "r²SCAN, with Löwdin's projections of the states", "program": "our DFT code", "known_error": "In our tests on 61 crystals, our DFT code and VASP agreed within 0.05 eV on a centre and 1 point on a share nine times in ten, but another choice of orbitals often changes a share by 10 to 60% of itself, and typically moves a centre by 0.1 eV, or by 0.3 for an early metal's d and 0.7 for a metal's p."}, "notes": ["Our DFT code projects the states on free atoms' orbitals, made orthogonal by Löwdin's method, and our own script averages over energy, so counts and shares are approximate.", "A shell's centre is the mean energy of the middle 80% of its filled states, over all its element's atoms, and its marks are the means around their 10% and 90% points. Its count includes its share of the bonds, so a formally empty shell has one too.", "Energies are from the Fermi level, and states are counted down to −17 eV. A shell may have gaps between its marks, so its centre is a mean and needn't be a level. Weight in a distant band can pull a mark far out, and the centre too.", "Densities of states are of both spins, and are converged to about 5%, except beside narrow peaks and in dips. Those at the Fermi level are averaged over about 0.1 eV, so beside a steep edge they take in its tail.", "The rest of the states lies in shells that aren't named, such as most elements' outer s, or in no orbital, as between the atoms. Most metals' empty p shells aren't projected on, so their neighbours' counts and shares take in part of that weight.", "These states are calculated without spin–orbit coupling, which would split Bi 6p."], "caution": "The crystal's structure or ground state is in some doubt; see the notes after the results.", "structure": {"cell": {"a": 3.923, "c": 20.838}, "sites": [["Zr", "3a", 0, 0, 0], ["Zr", "3a", 0, 0, 0.1945], ["Bi", "3a", 0, 0, 0.4297], ["As", "3a", 0, 0, 0.5986]], "relaxed_in": "r²SCAN", "starting_structure": "a calculated one from the Alexandria database"}, "values": {"filled_shells": {"Zr 4d": {"electrons_per_atom": 3.1, "centre_eV": -2.62, "lower_mark_eV": null, "upper_mark_eV": -0.7}, "Bi 6s": {"electrons_per_atom": 1.6, "centre_eV": -11.29, "lower_mark_eV": -12.0, "upper_mark_eV": -9.8}, "Bi 6p": {"electrons_per_atom": 3.6, "centre_eV": -2.88, "lower_mark_eV": -4.9, "upper_mark_eV": -1.2}, "As 4s": {"electrons_per_atom": 1.5, "centre_eV": -12.04, "lower_mark_eV": -12.6, "upper_mark_eV": -10.9}, "As 4p": {"electrons_per_atom": 3.7, "centre_eV": -4.19, "lower_mark_eV": -5.4, "upper_mark_eV": -2.7}}, "states_at_the_fermi_level_per_eV_per_atom": 0.088, "mean_states_per_eV_per_atom_in_ranges_from_the_fermi_level": {"−1.5 to 0 eV": 0.49, "−0.3 to 0 eV": null, "0 to 0.3 eV": 0.3, "0 to 1.5 eV": 0.69}, "shares_at_the_fermi_level_percent": {"Zr 4d": 90, "Bi 6p": 5, "As 4p": 2, "the rest": 4}, "states_at_the_fermi_level_per_eV_per_atom_of_its_element": {"Zr 4d": 0.16, "Bi 6s": 0.001, "Bi 6p": 0.016, "As 4s": 0.0, "As 4p": 0.006}}, "ground_state": {"method": "r²SCAN", "program": "our DFT code", "energy_above_hull_meV_per_atom": 46, "magnetic_order": "none"}, "notes_on_the_results": {"notes": ["Part of Zr 4d lies far down, among the s bands, which pull its lower mark down to −7.1 eV, so that isn't given as a value.", "No value is given for the mean density of states from −0.3 to 0 eV, since the k-mesh may be too coarse for it.", "Within 1.5 eV of the Fermi level the density of states, per eV and atom and averaged over about 0.1 eV, is highest (1.10) at +1.15 eV. Within 1.5 eV of the Fermi level it is lowest (0.061) at −0.10 eV.", "The remaining notes are on the crystal's structure and ground state.", "The crystal lies 46 meV per atom above another structure of this formula, one from OQMD in space group P6_3/mmc."]}, "run_times": {"this_property": ["Our DFT code, r²SCAN single point with density of states (4 atoms, 11×11×11 k-mesh, 20×20×20 k-mesh for the density of states): 22 s on 16 vCPUs (AMD EPYC)."]}}